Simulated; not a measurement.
{"formula": "In3AlAs4", "space_group": "P-43m", "property": "band gap under pressure", "method": {"name": "r²SCAN+rVV10, from cells of slightly less and more volume with the shape and atoms relaxed, at 0 K", "program": "dft", "known_error": "In our tests of r²SCAN on nine mostly stiff crystals without moments, the gap's dE/d ln V was on average 1.0 eV from the measured one and its dE/dP 7 meV per GPa, though a soft crystal's error per GPa can be many times that."}, "caution": "The crystal's structure or ground state is in some doubt; see the notes after the results.", "structure": {"cell": {"a": 5.972}, "sites": [["In", "3c", 0, 0.5, 0.5], ["Al", "1a", 0, 0, 0], ["As", "4e", 0.2391, 0.2391, 0.2391]], "relaxed_in": "r²SCAN+rVV10", "starting_structure": "an ordered model of a disordered alloy, made by putting other elements into a structure from the Materials Project or the Crystallography Open Database and relaxing it with the learned potential PET-OMat"}, "values": {"gap_slope_with_pressure_meV_per_GPa": 97.9, "gap_slope_with_log_volume_eV": -6.3, "least_direct_gap_slope_with_log_volume_eV": -6.3, "hydrostatic_bulk_modulus_GPa": 64.4}, "ground_state": {"method": "r²SCAN+rVV10", "program": "dft", "energy_above_hull_meV_per_atom": 8, "band_gap_eV": 0.75, "magnetic_order": "none"}, "notes_on_the_results": {"notes": ["With 2% less and more volume (steps of 0.02 in ln V), and the shape and atoms relaxed, the pressure changes by +1.35 and −1.23 GPa, which is a bulk modulus of 64.4 GPa.", "The r²SCAN+rVV10 gap changes by +127 meV when squeezed and by −125 meV when stretched, so dE/d ln V is −6.30 eV and dE/dP is 97.9 meV per GPa.", "The gap stays direct, so the least direct gap has nearly the same slope.", "The remaining notes are on the crystal's structure and ground state.", "At its size, the gap in r²SCAN+rVV10 is typically 20 to 40% too narrow, by our tests, and can be under half the real one."]}, "run_times": {"this_property": ["r²SCAN+rVV10 relaxation in a fixed cell, 2 runs (8 atoms, 256 k-points): 5 s (2 steps) and 6 s (3 steps) on 16 vCPUs (AMD EPYC).", "r²SCAN+rVV10 relaxation in a fixed cell (8 atoms, 256 k-points, 2 steps): 13 s on 4 vCPUs (AMD EPYC).", "r²SCAN+rVV10 single point with band energies, 3 runs (8 atoms, bands at 26 k-points): from 9 s (5×5×5 k-mesh) to 12 s (108 k-points) on 4 vCPUs (Intel Xeon), summing to 33 s.", "Together these used 6.0 vCPU-minutes."]}}